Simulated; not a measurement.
{"formula": "Mn2Ni2GeSi", "space_group": "Pmc2_1", "property": "magnetocrystalline anisotropy and orbital moments", "method": {"name": "r²SCAN with spin–orbit coupling, in the projected form, by second variation, summed by tetrahedra, without the spins' canting", "program": "dft", "known_error": "On 20 ferromagnetic metals in our tests, given their measured structures and orders, it had the measured easy direction for 16 and the anisotropy constant within a factor of two for 10, but another order can reverse its sign. r²SCAN has no unique form for spins that can tilt. On 60 random magnets with small cells, in the DFT code but with smearing, older PAW data and coarser k-meshes, the spin–orbit part in its multicollinear form, which we trust less, differed from the projected form's by a median of 21%, and had the other sign for 6."}, "notes": ["The anisotropy is for 0 K, and includes the dipolar energy. We haven't tested the orbital moments against measurements.", "An element's sites are numbered as they come in the structure.", "The remaining notes are on the crystal's structure and ground state.", "r²SCAN can give a metal moments that are too large, or that the real one lacks, and can choose the wrong order.", "r²SCAN's large moments on Mn made several metals' volumes over 5% too large in our tests."], "caution": "Some of these results are doubtful; see the notes after them.", "structure": {"cell": {"a": 3.588, "b": 6.96, "c": 6.031}, "sites": [["Mn", "2a", 0, 0.074, 0], ["Mn", "2b", 0.5, 0.4194, 0.0607], ["Ni", "2a", 0, 0.3022, 0.3809], ["Ni", "2b", 0.5, 0.182, 0.6631], ["Ge", "2a", 0, 0.378, 0.7661], ["Si", "2b", 0.5, 0.1207, 0.2892]], "relaxed_in": "r²SCAN", "starting_structure": "a calculated one from the Materials Project"}, "values": {"anisotropy_constant_MJ_per_m3": 0.052, "anisotropy_energy_meV_per_magnetic_atom": 0.012, "easy_axis": "a", "hard_axis": "b", "direction_is_clear_of_the_k_point_error": false, "spin_magnetisation_T": 0.98, "orbital_moments_μB": {"spins along a": {"Mn1": 0.012, "Mn2": 0.015, "Ni1": 0.004, "Ni2": 0.004}, "spins along c": {"Mn1": 0.014, "Mn2": 0.017, "Ni1": 0.002, "Ni2": 0.0}}}, "ground_state": {"method": "r²SCAN", "program": "dft", "energy_above_hull_meV_per_atom": 10, "magnetic_order": "ferromagnetic"}, "notes_on_the_results": {"notes": ["Spin–orbit coupling is added to the collinear state by second variation. In r²SCAN the spin moments within atomic spheres are Mn1 3.31, Mn2 3.34, Ni1 0.04, Ge −0.11, Si −0.11 μB.", "The easiest direction comes out as a. Spins along c cost 0.0123 meV per magnetic atom more, and along b, the hardest, 0.1072. The barrier between the first two is K = 0.052 MJ/m³, to within about 0.034 from the k-points and how they are summed. K is too near its error, so which direction is easier isn't settled.", "In meV per magnetic atom, the energy along c less that along a is made of +0.0070 from spin–orbit coupling in second variation with smearing, +0.0033 from removing the smearing and +0.0020 from the dipolar fields between the atoms (without a sample's shape). Half the change in each element's spin–orbit energy is Mn −0.0018, Ni +0.0085, Ge −0.0013, Si +0.0007. That splits what two elements cause together equally between them, and would add up to the first part if second order were exact.", "Orbital moments are means over a site's atoms, projected on orthogonalised (Löwdin) atomic orbitals, in second variation, and positive where parallel to the atom's spin.", "The anisotropy field 2|K|/M would be 0.135 T and the hardness 0.26, but no field, magnetic hardness or energy product is given as a value, since K's sign isn't settled.", "The dipolar part is summed over the spin density of the run without spin–orbit coupling. It leaves out each atom's field on itself, taking an atom to be all the points that lie nearest to it. With touching spheres as the atoms, it would be +0.0012 meV per magnetic atom, in place of +0.0020.", "In its projected form, r²SCAN sees the spin density only along the direction that is being tested, so a tilt of the spins away from that direction has no exchange field. Symmetry lets the spins cant when they lie along some of these directions. The projected form leaves out the energy of that canting, which can exceed the whole anisotropy, and reverse its sign.", "The finest k-mesh has 2,048 points. The directions' energies are summed on it by tetrahedra, which have no smearing but converge more slowly with the k-mesh. The density, the spin and orbital moments and the elements' shares have a Gaussian smearing of 0.1 eV. The PAW data and the cutoff, of 528 eV, are the defaults of the DFT code."]}, "run_times": {"this_property": ["r²SCAN single point (12 atoms, 256 k-points, spin-polarised): 70 s on 4 vCPUs (Intel Xeon).", "NumPy and SciPy, dipolar sum over the spin density: 10 s on 4 vCPUs (Intel Xeon).", "r²SCAN single point with force-theorem magnetic anisotropy, continued from the converged state (12 atoms, 256 k-points, 2,048-point k-mesh for the non-self-consistent bands, spin-polarised): 11 min on 4 vCPUs (Intel Xeon).", "Together these used 50 vCPU-minutes."]}}